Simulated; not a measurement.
{"film": "amorphous In₂O₃", "guest": "Mo", "charge": "+6", "method": "Plane-wave PAW DFT in our DFT code, at Γ, in fixed periodic cells with one added atom of the guest. Many starts were proposed by a learned potential, and r²SCAN found every structure here, with a cutoff of 330 eV, coarse grids and a held total spin. Energies are single points at those structures, with a free spin and the program's search for lower electronic states, in r²SCAN, r²SCAN+rVV10 and PBEsol at 570 eV, and in HSE06 and DD-PBE0 at 510 eV. (The cutoffs are smooth, and the program's warnings quote their upper ends, 10% higher.) Another method may prefer another site, spin or path than r²SCAN's. DD-PBE0 is PBE0 with 1/ε∞ of exact exchange, here 0.23. A full shell with a wide gap was tested for a magnetic state only in r²SCAN. There is no spin–orbit coupling, and no thermal or zero-point term. A cell's highest filled and lowest empty Kohn–Sham levels are given where they lie at the guest, shifted for its images, which can put them outside the gap.", "cells": "The film is modelled by 6 periodic cells, with no surface, which were chosen from 8 for a low energy and a wide gap. First the learned potential PET-MAD-S 1.6 quenched them from the melt at a median rate of about 60 K/ps, with springs to keep hot anions from pairing. r²SCAN, in an earlier build of our DFT code, then aged each by keeping whichever of over 100 local disturbances lowered it, and r²SCAN+rVV10 relaxed it to zero stress. This record uses 2 of them.", "check_against_measurements": "This film and charge haven't been checked. In the method's main check, which it missed, singly charged ions' barriers in SiO₂ and As₂Se₃ were about a quarter too low. Six looser comparisons were from 56% too low to 31% too high, and four disputed or doubtful measurements were missed by factors of 2 to 9.", "known_errors": "Cells' barriers scatter by a median 21% of their mean. A missed chain leaves a barrier too high, and a missed site too low. Searched twice as hard from another seed, 11 barriers under 2.8 eV moved by a mean of 7% (37% at worst). Higher ones are usually too high: 11 moved by a mean of 12% (39% at worst), mostly downwards. The RPA, at r²SCAN's structures, differed from 113 full shells' barriers by a mean of 4%, and VASP's r²SCAN from 14 barriers by 1%. In cells four times as large, 9 barriers at charge +1 moved by a mean of 1.4%, and 3 other saddles weren't found again. Real films have rarer and deeper traps, and other defects, than a few small cells do.", "film_alone": {"atoms_in_a_cell": {"In": 42, "O": 63}, "density_g_per_cm3": 7.13, "r²SCAN_permittivity_at_Γ_as_a_median_of_three_cells": {"static": 15.25, "optical": 4.4}, "gap_at_Γ_eV": {"r²SCAN": 1.14, "r²SCAN+rVV10": 1.1, "PBEsol": 0.56, "HSE06": 2.1, "DD-PBE0": 2.64}}, "definitions": "A cell's barrier is the highest top on the lowest chain of hops found that takes the guest from its lowest site to a site at least 10 Å away, and counts from the lowest site. The search, in r²SCAN, pulled the guest from the low sites in many directions, ran elastic bands between some of them, converged the saddles that mattered, and relaxed to both sides of each. The other methods were run only at the first site and r²SCAN's one or two highest tops, so they can miss their own highest. It's that atom's own barrier, with no field and no other defect. The charge is the whole cell's, and the barrier has no correction for its images. The film's strain energy is that of its atoms as they stand, with the guest taken away, over the untouched film. Its lasting change compares the last site with the first, each emptied and relaxed. Two of the film's atoms count as bonded up to 0.33 Å over their covalent radii's sum, unless both are Si, Ge, B or P and they share two or more N, O or C neighbours. A bond is listed as broken or made only if their distance also changes by over 0.5 Å, and a metal's contacts with metals, Si or Ge aren't listed.", "this_charge's_mean_energy_over_the_stablest_at_mid-gap_eV": {"r²SCAN": 0.0, "HSE06": 0.0}, "mean_barrier_eV": {"r²SCAN": 5.44, "r²SCAN+rVV10": 5.46, "PBEsol": 4.97, "HSE06": 5.27, "DD-PBE0": 5.28}, "methods_spread_percent_of_r²SCAN's": 9, "methods_agree_on_the_cells'_order": true, "rates": {"about": "log₁₀ of the rate a second of such a move, from each method's mean barrier, with an assumed prefactor of 10¹³ a second, no field, and the film and the charge unchanged. An error of 0.2 eV is 1.5 powers of ten at 400 °C.", "100 °C": {"r²SCAN": -60.5, "r²SCAN+rVV10": -60.7, "PBEsol": -54.1, "HSE06": -58.2, "DD-PBE0": -58.3, "r²SCAN's_slowest_and_fastest_cells": [-63.5, -57.5]}, "400 °C": {"r²SCAN": -27.7, "r²SCAN+rVV10": -27.9, "PBEsol": -24.2, "HSE06": -26.5, "DD-PBE0": -26.5, "r²SCAN's_slowest_and_fastest_cells": [-29.4, -26.1]}}, "by_cell": {"cell 1": {"search": "215 pulls and 11 bands met 227 sites and 20 converged saddles, in 15,276 force calls, of which the last 6,165 gained little or nothing.", "barrier_eV": {"r²SCAN": 5.22, "r²SCAN+rVV10": 5.24, "PBEsol": 4.71, "HSE06": 5.06, "DD-PBE0": 5.07}, "r²SCAN": {"lowest_site": {"film's_bonds_changed": {"broken": {"In–O": 67}, "made": {"In–O": 64}}, "neighbours_Å": "O 1.74, O 1.79, O 1.83, O 1.96, O 2.00", "guest's_Bader_charge_e": 2.78, "cell's_moment_μB": 0, "film's_strain_energy_eV": 11.06, "atoms_within_3.6_Å_of_the_guest_xyz": "O -0.91 -1.23 0.83; O 1.56 -0.02 0.88; O -0.66 1.57 0.68; O -0.29 0.77 -1.78; O 0.65 -1.36 -1.32; O -2.92 0.47 -0.88; In 1.16 -1.72 2.37; In -0.73 -0.94 -3.00; In -1.94 2.15 -1.59; In -1.86 1.08 2.55; In -0.31 -3.32 -0.72; O 0.10 -0.19 3.43; O -1.86 -2.33 -1.85; In 2.65 -2.04 -1.30"}, "highest_top": {"distance_from_the_lowest_site_Å": 3.9, "film's_bonds_changed_since_then": {"broken": {"In–O": 18}, "made": {"In–O": 12}}, "neighbours_Å": "O 1.78, O 1.79, O 1.81, O 1.84, O 2.51, O 2.59, In 2.96", "guest's_Bader_charge_e": 2.68, "cell's_moment_μB": 0, "film's_strain_energy_eV": 12.67, "atoms_within_3.6_Å_of_the_guest_xyz": "O -0.22 1.34 -1.15; O -1.61 -0.47 0.64; O 0.86 -0.17 1.58; O 0.36 -1.68 -0.66; O -0.27 2.16 1.24; O 2.40 0.75 -0.60; In -0.60 -2.28 1.43; In 1.71 2.37 0.47; In 2.09 -1.01 -1.92; O 0.29 -0.61 -3.18; In -1.50 0.61 -2.85; In -1.85 2.89 -0.04; O -2.70 -0.83 -1.96"}, "hops": [{"top_eV": 1.62, "neighbours_at_the_top_Å": "O 1.77, O 1.82, O 1.84, O 1.98, O 2.04, O 2.78", "next_site_eV": 0.77, "neighbours_there_Å": "O 1.72, O 1.82, O 1.84, O 1.95, O 2.00", "guest_moves_Å": 1.9, "film's_largest_move_Å": 1.8, "lesser_sites_passed": 1}, {"top_eV": 5.22, "top_is": "the highest point of a pull or a band, as no saddle converged", "neighbours_at_the_top_Å": "O 1.78, O 1.79, O 1.81, O 1.84, O 2.51, O 2.59, In 2.96", "next_site_eV": 2.08, "neighbours_there_Å": "O 1.74, O 1.88, O 1.90, O 1.91, O 1.94, O 2.35", "guest_moves_Å": 2.8, "film's_largest_move_Å": 1.8}, {"top_eV": 5.08, "top_is": "the highest point of a pull or a band, as no saddle converged", "neighbours_at_the_top_Å": "O 1.77, O 1.80, O 1.88, O 1.89, O 1.93, O 2.79", "next_site_eV": 2.25, "neighbours_there_Å": "O 1.73, O 1.78, O 1.86, O 1.87, O 2.10", "guest_moves_Å": 2.7, "film's_largest_move_Å": 1.9, "lesser_sites_passed": 1}, {"top_eV": 2.97, "neighbours_at_the_top_Å": "O 1.73, O 1.76, O 1.78, O 1.81, O 2.76", "next_site_eV": 1.64, "neighbours_there_Å": "O 1.75, O 1.80, O 1.80, O 1.94, O 1.97", "guest_moves_Å": 0.6, "film's_largest_move_Å": 1.6, "lesser_sites_passed": 2}, {"top_eV": 3.99, "neighbours_at_the_top_Å": "O 1.76, O 1.78, O 1.90, O 2.00, O 2.13, O 2.29, O 2.70", "next_site_eV": 3.52, "neighbours_there_Å": "O 1.76, O 1.78, O 1.94, O 1.95, O 2.12, O 2.16", "guest_moves_Å": 1.2, "film's_largest_move_Å": 1.0, "lesser_sites_passed": 1}, {"top_eV": 4.08, "neighbours_at_the_top_Å": "O 1.77, O 1.88, O 1.93, O 1.96, O 2.00, O 2.05", "next_site_eV": 0.06, "neighbours_there_Å": "O 1.85, O 1.86, O 1.90, O 1.91, O 1.96, O 2.13", "guest_moves_Å": 3.1, "film's_largest_move_Å": 2.2, "lesser_sites_passed": 9}], "film's_bonds_changed_at_the_end": {"broken": {"In–O": 25}, "made": {"In–O": 21}}, "lasting_change_in_the_film_eV": -0.87}}, "cell 2": {"search": "261 pulls and 12 bands met 252 sites and 12 converged saddles, in 16,113 force calls, of which the last 5,919 gained little or nothing.", "barrier_eV": {"r²SCAN": 5.66, "r²SCAN+rVV10": 5.68, "PBEsol": 5.24, "HSE06": 5.48, "DD-PBE0": 5.49}, "r²SCAN": {"lowest_site": {"film's_bonds_changed": {"broken": {"In–O": 38}, "made": {"In–O": 42}}, "neighbours_Å": "O 1.80, O 1.82, O 1.82, O 1.93, O 2.00, O 2.25", "guest's_Bader_charge_e": 2.85, "cell's_moment_μB": 0, "film's_strain_energy_eV": 11.28, "atoms_within_3.6_Å_of_the_guest_xyz": "O 1.56 -0.50 0.73; O -1.06 0.46 1.41; O 0.54 1.70 -0.35; O -0.87 -1.72 0.08; O -1.19 0.28 -1.58; O 0.96 -1.01 -1.77; In 0.69 -2.92 -0.47; In -0.90 2.52 -1.75; In 2.97 1.15 0.67; In 0.05 1.58 2.95; In -3.22 -0.07 -0.99; In -0.90 -1.38 -2.97; In 1.89 0.54 -2.91"}, "highest_top": {"distance_from_the_lowest_site_Å": 5.3, "film's_bonds_changed_since_then": {"broken": {"In–O": 55}, "made": {"In–O": 49}}, "neighbours_Å": "O 1.74, O 1.89, O 1.90, O 2.01, O 2.06, O 2.21", "guest's_Bader_charge_e": 2.76, "cell's_moment_μB": 0, "film's_strain_energy_eV": 14.29, "atoms_within_3.6_Å_of_the_guest_xyz": "O 0.86 1.16 0.98; O -1.82 0.29 -0.39; O 0.06 -1.86 -0.35; O 1.88 -0.21 -0.69; O -0.62 -0.55 1.89; O 0.03 1.92 -1.10; In 2.80 0.40 1.16; In -2.58 0.41 1.81; In -1.00 -2.68 1.42; In -1.91 2.24 -1.65; In 2.49 -2.11 -1.34"}, "hops": [{"top_eV": 4.08, "top_is": "the highest point of a pull or a band, as no saddle converged", "neighbours_at_the_top_Å": "O 1.75, O 1.77, O 1.78, O 2.05, O 2.50", "next_site_eV": 0.09, "neighbours_there_Å": "O 1.81, O 1.83, O 1.83, O 1.94, O 2.01, O 2.18", "guest_moves_Å": 0.1, "film's_largest_move_Å": 0.8, "lesser_sites_passed": 1}, {"top_eV": 5.5, "top_is": "the highest point of a pull or a band, as no saddle converged", "neighbours_at_the_top_Å": "O 1.79, O 1.80, O 1.81, O 1.92, O 2.25", "next_site_eV": 1.97, "neighbours_there_Å": "O 1.75, O 1.77, O 1.84, O 2.02, O 2.05, O 2.74", "guest_moves_Å": 2.3, "film's_largest_move_Å": 3.6, "lesser_sites_passed": 11}, {"top_eV": 5.05, "top_is": "the highest point of a pull or a band, as no saddle converged", "neighbours_at_the_top_Å": "O 1.77, O 1.78, O 1.79, O 1.86, O 2.77", "next_site_eV": 1.09, "neighbours_there_Å": "O 1.82, O 1.82, O 1.83, O 1.83, O 2.17, O 2.34", "guest_moves_Å": 1.8, "film's_largest_move_Å": 1.1, "lesser_sites_passed": 2}, {"top_eV": 5.66, "top_is": "the highest point of a pull or a band, as no saddle converged", "neighbours_at_the_top_Å": "O 1.74, O 1.89, O 1.90, O 2.01, O 2.06, O 2.21", "next_site_eV": 2.55, "neighbours_there_Å": "O 1.73, O 1.80, O 1.82, O 1.93, O 2.10", "guest_moves_Å": 7.0, "film's_largest_move_Å": 5.5, "lesser_sites_passed": 14}, {"top_eV": 5.43, "top_is": "the highest point of a pull or a band, as no saddle converged", "neighbours_at_the_top_Å": "O 1.75, O 1.89, O 1.99, O 2.01, O 2.12, O 2.16, O 2.63", "next_site_eV": 3.01, "neighbours_there_Å": "O 1.80, O 1.87, O 1.89, O 1.96, O 2.03, O 2.05", "guest_moves_Å": 2.5, "film's_largest_move_Å": 1.9, "lesser_sites_passed": 4}, {"top_eV": 5.51, "neighbours_at_the_top_Å": "O 1.77, O 1.83, O 1.84, O 2.03, O 2.12, O 2.25", "next_site_eV": 2.43, "neighbours_there_Å": "O 1.76, O 1.83, O 1.88, O 1.89, O 2.07, O 2.47", "guest_moves_Å": 1.2, "film's_largest_move_Å": 2.5, "lesser_sites_passed": 3}], "film's_bonds_changed_at_the_end": {"broken": {"In–O": 84}, "made": {"In–O": 74}}, "lasting_change_in_the_film_eV": 5.41}}}, "doubts": ["Some of these results are doubtful; see the notes after them."], "notes_on_the_results": {"doubts": ["The highest top in cell 1 is the highest point of a pull or a band, as no saddle converged, so it's rough, and more often too high than too low.", "The highest top in cell 2 is the highest point of a pull or a band, as no saddle converged, so it's rough, and more often too high than too low.", "In cell 2 the guest leaves the film damaged, so a lower way probably exists, which may be a collective one."]}, "run_times": ["further relaxations at one charge, in r²SCAN at the searches' cutoff, in our DFT code, 2 runs (106 atoms): 1,401 to 1,900 s each on 16 vCPUs (Intel Xeon 6975P-C).", "a stretch of the search for hops, in r²SCAN at the searches' cutoff, in our DFT code, 8 runs (106 atoms): 787 to 9,915 s each on 16 vCPUs (AMD EPYC, AMD EPYC 9755, Intel Xeon).", "searches for saddles and their ends with a learned potential, and not DFT, 4 runs (106 atoms): 613 to 1,265 s each on one shared H100.", "single points in r²SCAN, with the search for lower states, in our DFT code, 8 runs (105 to 106 atoms): 105 to 915 s each on 8 vCPUs (AMD EPYC, Intel Xeon).", "single points in r²SCAN, then r²SCAN+rVV10, then PBEsol, with the search for lower states, in our DFT code, 6 runs (106 atoms): 152 to 985 s each on 8 vCPUs (AMD EPYC, Intel Xeon).", "single points in HSE06, then DD-PBE0, with the search for lower states, in our DFT code, 4 runs (106 atoms): 28 to 44 s each on one H100.", "single points in HSE06, then DD-PBE0, with the search for lower states, in our DFT code, 2 runs (106 atoms): 652 to 809 s each on 16 vCPUs (AMD EPYC, Intel Xeon).", "relaxations of the film with the guest taken out, in r²SCAN at the searches' cutoff, in our DFT code, 2 runs (105 atoms): 444 to 662 s each on 4 vCPUs (AMD EPYC).", "a stretch of the search for hops, in r²SCAN at the searches' cutoff, in our DFT code (106 atoms): 365 s on one H100."]}